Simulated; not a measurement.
{"formula": "Cr3Pd12Al", "space_group": "P4/mmm", "property": "altermagnetism and spin splitting", "method": {"name": "r²SCAN", "program": "dft", "known_error": "Its classing of a given order agreed with a second analysis for all 137 antiferromagnets in our tests, so it is as sure as the calculated order and structure."}, "notes": ["The remaining notes are on the crystal's structure and ground state.", "r²SCAN puts the magnetic metals Cr, Fe and Co too low in energy beside many of their compounds, so one that has been made can seem unstable, most of all where that element is among its competing phases.", "r²SCAN can give a metal moments that are too large, or that the real one lacks, and can choose the wrong order."], "structure": {"cell": {"a": 3.894, "c": 15.486}, "sites": [["Cr", "1a", 0, 0, 0], ["Cr", "2g", 0, 0, 0.2503], ["Pd", "1c", 0.5, 0.5, 0], ["Pd", "1d", 0.5, 0.5, 0.5], ["Pd", "2h", 0.5, 0.5, 0.2512], ["Pd", "4i", 0, 0.5, 0.1255], ["Pd", "4i", 0, 0.5, 0.3774], ["Al", "1b", 0, 0, 0.5]], "relaxed_in": "r²SCAN", "starting_structure": "a calculated one from the Alexandria database"}, "values": {"is_altermagnet": false, "largest_spin_moment_within_a_sphere_μB": 3.45}, "ground_state": {"method": "r²SCAN", "program": "dft", "energy_above_hull_meV_per_atom": 12, "magnetic_order": "antiferromagnetic"}, "notes_on_the_results": {"notes": ["In the calculated order, spins are opposed in all of the Cr1–Cr2 pairs at 3.88 Å and in all of the Cr1–Cr1 pairs at 3.89 Å. An element's sites are numbered as they come in the structure. The real crystal's pattern can be another.", "It isn't an altermagnet, since a translation takes one spin's atoms to the other's, which makes the two spins' bands the same at every k-point. None of the orders that were searched is one."]}}